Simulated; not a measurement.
{"formula": "V12CrGa3", "space_group": "Pmmm", "property": "magnetocrystalline anisotropy and orbital moments", "method": {"name": "r²SCAN with spin–orbit coupling, in the projected form, by second variation, summed by tetrahedra", "program": "dft", "known_error": "On 20 ferromagnetic metals in our tests, given their measured structures and orders, it had the measured easy direction for 16 and the anisotropy constant within a factor of two for 10, but another order can reverse its sign. r²SCAN has no unique form for spins that can tilt. On 60 random magnets with small cells, in the DFT code but with smearing, older PAW data and coarser k-meshes, the spin–orbit part in its multicollinear form, which we trust less, differed from the projected form's by a median of 21%, and had the other sign for 6. In the projected form, second variation came within 10% of self-consistent runs for 56 of the 58 of those that had both."}, "notes": ["The anisotropy field is 2K/M, the magnetic hardness is √(K/μ₀M²), and the bound on the energy product is for a coercivity as large as that field.", "The anisotropy is for 0 K, and includes the dipolar energy. We haven't tested the orbital moments against measurements.", "The remaining notes are on the crystal's structure and ground state.", "r²SCAN puts the magnetic metals Cr, Fe and Co too low in energy beside many of their compounds, so one that has been made can seem unstable, most of all where that element is among its competing phases.", "r²SCAN can give a metal moments that are too large, or that the real one lacks, and can choose the wrong order."], "values": {"anisotropy_constant_MJ_per_m3": 0.021, "anisotropy_energy_meV_per_magnetic_atom": 0.0095, "easy_axis": "c", "hard_axis": "a", "direction_is_clear_of_the_k_point_error": true, "anisotropy_field_T": 0.24, "magnetic_hardness_parameter": 0.74, "bound_on_the_energy_product_kJ_per_m3": 10, "spin_magnetisation_T": 0.22, "orbital_moments_μB": {"spins along c": {"V1": -0.004, "V2": -0.011, "V3": -0.008, "V4": 0.002, "V5": -0.01, "Cr": -0.015}, "spins along b": {"V1": -0.008, "V2": -0.013, "V3": -0.007, "V4": -0.005, "V5": -0.009, "Cr": -0.014}}}, "structure": {"cell": {"a": 4.748, "b": 4.757, "c": 9.464}, "sites": [["V", "2i", 0.257, 0, 0], ["V", "2j", 0.2524, 0, 0.5], ["V", "2r", 0, 0.5, 0.1218], ["V", "2r", 0, 0.5, 0.3761], ["V", "4v", 0.5, 0.256, 0.2457], ["Cr", "1f", 0.5, 0.5, 0], ["Ga", "1h", 0.5, 0.5, 0.5], ["Ga", "2q", 0, 0, 0.2498]], "relaxed_in": "r²SCAN", "starting_structure": "a calculated one from the Alexandria database"}, "ground_state": {"method": "r²SCAN", "program": "dft", "energy_above_hull_meV_per_atom": 30, "magnetic_order": "ferrimagnetic"}, "notes_on_the_results": {"notes": ["In the calculated order, spins are parallel out to 5.33 Å, and opposed in all of the Cr–V2 pairs at 5.43 Å and in all at 6.39 Å. That leaves out the V atoms with smaller moments. An element's sites are numbered as they come in the structure. The real crystal's pattern can be another.", "Spin–orbit coupling is added to the collinear state by second variation. In r²SCAN the spin moments within atomic spheres are V1 0.27, V2 0.54, V3 0.46, V4 0.08, V5 0.42, Cr −1.76 μB. The magnetic atoms are taken to be those of V2 and Cr.", "The easiest direction is c. Spins along b cost 0.0095 meV per magnetic atom more, and along a, the hardest, 0.0231. The barrier between the first two is K = 0.0213 MJ/m³, to within about 0.0058 from the k-points and how they are summed.", "In meV per magnetic atom, the energy along b less that along c is made of +0.0093 from spin–orbit coupling in second variation with smearing, +0.0052 from removing the smearing and −0.0050 from the dipolar fields between the atoms (without a sample's shape). Half the change in each element's spin–orbit energy is V +0.0148, Cr −0.0049, Ga −0.0003. That splits what two elements cause together equally between them, and would add up to the first part if second order were exact. The shares leave out what removing the smearing adds, so they are at best a rough guide to which element causes the anisotropy.", "Orbital moments are means over a site's atoms, projected on orthogonalised (Löwdin) atomic orbitals, in second variation, and positive where parallel to the atom's spin.", "The dipolar part is summed over the spin density of the run without spin–orbit coupling. It leaves out each atom's field on itself, taking an atom to be all the points that lie nearest to it. With touching spheres as the atoms, it would be −0.0049 meV per magnetic atom, in place of −0.0050.", "In its projected form, r²SCAN sees the spin density only along the direction that is being tested, so a tilt of the spins away from that direction has no exchange field.", "The finest k-mesh has 1,728 points. The directions' energies are summed on it by tetrahedra, which have no smearing but converge more slowly with the k-mesh. The density, the spin and orbital moments and the elements' shares have a Gaussian smearing of 0.1 eV. The PAW data and the cutoff, of 528 eV, are the defaults of the DFT code."]}, "run_times": {"this_property": ["r²SCAN single point (16 atoms, 216 k-points, spin-polarised): 85 s on 8 vCPUs (Intel Xeon).", "NumPy and SciPy, dipolar sum over the spin density: 14 s on 8 vCPUs (Intel Xeon).", "r²SCAN single point with force-theorem magnetic anisotropy, continued from the converged state (16 atoms, 216 k-points, 1,728-point k-mesh for the non-self-consistent bands, spin-polarised): 13 min on 8 vCPUs (Intel Xeon).", "Together these used 2.0 vCPU-hours."]}}